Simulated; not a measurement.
{"material": "amorphous SiO₂/largely crystalline HfO₂ with an oxide layer of 75% Sc and 25% Mg", "family": "dipole layers between amorphous silica and largely crystalline hafnia", "design": {"dopant": "Mg", "codopant": "Sc", "share": 75}, "added_cations_1e14_per_cm2": {"Mg": 1.81, "Sc": 5.44}, "method": "Learned potentials made this structure. NEP89 quenched the two films, and PET-MAD relaxed them, and then, with every mass set to 25 u, melted the middle of the stack at 5000 K, held it at 3200 K for 4.5 ps, cooled it to 1400 K in 9 ps and then to 100 K, and relaxed it. r²SCAN at 500 eV (PAW, Γ point, dipole correction) then relaxed it for up to 12 steps, towards 0.12 eV/Å. Atoms tagged 0 stayed where the potentials put them, and those tagged 2 moved as one body. The undoped stacks' and crystalline oxides' values were calculated beforehand in the DFT code, with the same PAW files. A threshold shift is the vacuum step of a blank, which is the same stack with a layer of HfO₂, less this stack's.", "check_against_measurements": "This method missed its check: for six elements, differences between mean shifts were 0.32 V off, where 0.25 was allowed and predicting no change gives 0.44. That supports a large change's direction, and not its size. The other quantities are unchecked. Measured with Sc alone, in other stacks: −0.05 V for a whole film of its oxide, with fixed charge taken out (Adachi et al., ECS Transactions 11(4), 157, 2007).", "limits": "There is no silicon channel, gate metal or fixed charge, and the layer was put at the interface by hand. The potentials have no explicit long-range electrostatics. PET-MAD's energies favour large dipoles more than r²SCAN's do, so it probably exaggerates differences between layers. The slab's free faces can set its gap. The melt's height is fixed by an assumed volume for each oxide, which the added thickness mostly repeats.", "note": "This is one small glass. Its step scatters from glass to glass by 0.6 to 1.2 V, depending on the layer, so only the mean of many is a prediction. A state's shares are as the DFT code divides it among the atoms, and another division would give other shares.", "zero_of_the_shifts": "The blank only adds HfO₂ to HfO₂, which should shift nothing, yet its vacuum step lies 0.26 ± 0.05 V from that of the stack with no layer, for an unknown cause. So the zero of these shifts is unsure by about that much, and those from the blank were mostly more negative than the measured ones. This layer's mean shift is negative from the blank and positive from the stack with no layer, so the calculation doesn't show which way it moves a threshold.", "threshold_shift_of_all_cells_V": {"mean": -0.183, "standard_error": 0.07, "cells": 128, "mean_from_the_stack_with_no_layer": 0.082}, "r2SCAN": {"vacuum_step_hafnia_less_silica_eV": -0.313, "slab_gap_eV": 3.956, "highest_filled_state_shares": {"O": 0.95, "Si": 0.0, "Hf": 0.04, "Mg": 0.01, "Sc": 0.0}, "lowest_empty_state_shares": {"O": 0.22, "Si": 0.02, "Hf": 0.03, "Mg": 0.0, "Sc": 0.73}, "threshold_shift_V": -1.115, "largest_force_left_eV_per_angstrom": 0.113, "dopants": {"Mg": {"effective_coordination_number": 5.16, "oxygen_bond_angstrom": 2.039, "share_of_its_oxygens_on_Si": 0.18, "share_of_its_oxygens_on_Hf": 0.91}, "Sc": {"effective_coordination_number": 4.49, "oxygen_bond_angstrom": 2.052, "share_of_its_oxygens_on_Si": 0.58, "share_of_its_oxygens_on_Hf": 0.5}}, "Si_O_Si_bridges": 41, "oxygens_on_one_Si": 14, "O_O_bonds": 0}, "structure_from_the_learned_potentials": {"cell_angstrom": [10.5, 10.5, 29.0], "elements": "O Si Si Si O O O Si O O O Si Si O Si O Si Si Si O Si O O Si O O O Si Si O O O O O Si O O Si O O Si O O O O Si O O Si O O O O Si O Si O O O Si Si O O Si O O O O O O O O O O O O O O O Hf O O O Hf O O O Hf O O Hf O Hf O O O O Hf O O O Hf O O Hf O O Hf Hf Hf O O O Hf O Hf O O O O O Hf Hf Hf Hf O O O Hf Hf O O Hf O O O Hf Hf Hf O Hf O O O O O Mg O O O O O O Sc Mg O Sc Sc Sc O Sc O Sc", "tags": "0011110000011011100100011010011000111010011111001101010011111000110111101221211111121212122121112112222112212112212122121212211112221222112122211111111111111111111", "positions_angstrom": [[3.377, 3.662, 6.122], [4.443, 4.417, 7.106], [7.37, 6.824, 9.179], [1.787, 1.952, 13.534], [9.093, 7.317, 11.968], [0.889, 5.336, 11.892], [4.053, 10.207, 8.571], [3.452, 9.07, 7.568], [10.32, 10.194, 5.936], [0.429, 7.787, 7.219], [9.6, 4.135, 7.434], [4.742, 2.732, 14.536], [4.594, 0.311, 9.984], [0.727, 4.237, 5.478], [3.338, 5.231, 15.05], [2.996, 5.137, 13.487], [0.289, 0.338, 11.846], [1.226, 7.245, 8.567], [0.24, 4.218, 8.552], [0.89, 2.835, 12.441], [5.361, 7.169, 7.05], [0.87, 9.965, 8.39], [9.397, 2.346, 5.445], [9.746, 8.075, 10.711], [8.919, 0.136, 9.668], [4.699, 8.564, 6.664], [4.14, 9.89, 11.267], [9.644, 3.925, 5.847], [10.428, 0.563, 9.066], [0.624, 1.08, 10.423], [7.617, 2.453, 9.131], [4.219, 6.012, 6.983], [7.773, 5.666, 8.078], [6.551, 6.678, 6.058], [8.019, 1.199, 12.999], [5.685, 3.844, 10.758], [10.22, 3.79, 10.048], [0.819, 9.331, 6.89], [6.518, 8.096, 11.903], [2.749, 7.837, 8.406], [1.814, 3.294, 6.325], [8.554, 7.926, 9.527], [9.5, 0.621, 12.715], [4.162, 3.906, 15.576], [4.966, 9.729, 16.845], [2.525, 5.46, 11.966], [6.019, 4.172, 6.713], [0.948, 5.666, 8.664], [7.587, 1.083, 9.931], [6.23, 0.212, 9.876], [9.992, 1.498, 7.812], [0.162, 9.247, 11.537], [1.41, 1.772, 5.914], [4.259, 3.478, 10.164], [2.364, 9.515, 6.44], [7.235, 5.285, 6.568], [2.87, 6.989, 11.62], [4.066, 1.836, 10.18], [0.587, 7.667, 9.955], [10.496, 4.007, 11.715], [7.515, 6.873, 12.091], [4.112, 3.984, 8.631], [5.928, 7.349, 8.578], [10.37, 1.303, 6.231], [7.312, 5.996, 10.628], [3.554, 8.825, 13.773], [1.483, 3.366, 7.923], [7.621, 1.74, 11.493], [3.367, 2.27, 13.675], [8.959, 4.114, 12.225], [3.104, 4.283, 10.994], [8.346, 4.826, 5.452], [8.362, 8.791, 18.715], [3.397, 5.315, 21.738], [10.396, 0.064, 21.735], [0.068, 1.39, 17.575], [6.896, 7.842, 21.547], [3.039, 9.706, 19.045], [4.432, 6.421, 15.384], [1.81, 5.55, 17.938], [8.818, 3.856, 19.354], [1.63, 1.445, 19.882], [8.598, 0.215, 16.116], [10.397, 3.841, 23.123], [1.332, 3.869, 18.914], [8.645, 2.547, 23.495], [5.388, 9.062, 19.578], [1.647, 1.178, 22.017], [2.025, 5.391, 15.96], [5.146, 7.8, 23.503], [3.397, 3.84, 23.12], [6.813, 0.691, 18.13], [5.148, 1.177, 22.017], [7.012, 5.04, 15.985], [5.122, 1.825, 19.849], [0.944, 1.915, 14.888], [3.395, 2.589, 21.534], [6.814, 7.61, 19.337], [5.936, 8.671, 14.869], [1.65, 4.988, 23.554], [3.397, 0.062, 21.732], [8.647, 6.433, 22.034], [1.646, 2.547, 23.488], [8.315, 2.236, 14.195], [3.08, 2.847, 19.39], [8.647, 10.244, 23.551], [10.398, 5.317, 21.742], [7.196, 2.557, 19.286], [10.396, 9.097, 23.13], [3.587, 7.857, 19.466], [1.663, 6.861, 19.722], [5.147, 2.546, 23.489], [10.389, 2.592, 21.536], [9.64, 2.106, 15.821], [5.147, 4.986, 23.553], [10.143, 7.631, 19.296], [10.388, 7.844, 21.548], [8.644, 7.801, 23.509], [5.304, 1.482, 15.361], [6.895, 2.59, 21.535], [9.437, 4.108, 15.73], [8.646, 1.18, 22.02], [4.873, 0.222, 18.567], [5.149, 6.429, 22.031], [6.898, 3.839, 23.122], [10.249, 6.157, 17.897], [0.22, 9.445, 18.547], [3.31, 7.202, 17.586], [3.818, 8.483, 15.826], [3.397, 9.096, 23.126], [6.899, 5.316, 21.739], [1.648, 10.242, 23.548], [8.908, 0.127, 18.132], [5.146, 10.242, 23.549], [1.644, 7.801, 23.501], [8.649, 4.988, 23.555], [8.481, 4.636, 17.491], [1.723, 0.186, 17.856], [6.897, 9.095, 23.129], [3.634, 4.574, 18.404], [1.647, 6.43, 22.031], [6.898, 0.062, 21.735], [3.394, 7.84, 21.546], [8.524, 6.602, 19.945], [5.107, 6.529, 19.904], [3.345, 1.54, 17.883], [10.403, 2.652, 19.552], [7.292, 6.127, 13.49], [5.924, 3.434, 13.697], [1.652, 0.439, 12.742], [6.919, 0.157, 13.493], [6.5, 4.21, 18.408], [8.769, 1.247, 19.85], [7.568, 3.785, 10.604], [6.475, 6.828, 15.28], [6.422, 6.982, 17.492], [5.503, 9.298, 12.992], [2.593, 8.847, 12.098], [6.552, 0.036, 15.724], [8.269, 2.585, 17.338], [5.252, 5.296, 17.386], [2.249, 9.606, 16.286], [7.692, 4.232, 14.249]]}, "structure_after_r2SCAN": {"cell_angstrom": [10.5, 10.5, 29.0], "elements": "O Si Si Si O O O Si O O O Si Si O Si O Si Si Si O Si O O Si O O O Si Si O O O O O Si O O Si O O Si O O O O Si O O Si O O O O Si O Si O O O Si Si O O Si O O O O O O O O O O O O O O O Hf O O O Hf O O O Hf O O Hf O Hf O O O O Hf O O O Hf O O Hf O O Hf Hf Hf O O O Hf O Hf O O O O O Hf Hf Hf Hf O O O Hf Hf O O Hf O O O Hf Hf Hf O Hf O O O O O Mg O O O O O O Sc Mg O Sc Sc Sc O Sc O Sc", "tags": "0011110000011011100100011010011000111010011111001101010011111000110111101221211111121212122121112112222112212112212122121212211112221222112122211111111111111111111", "positions_angstrom": [[3.377, 3.662, 6.122], [4.443, 4.417, 7.106], [7.369, 6.842, 9.159], [1.7, 1.987, 13.492], [9.045, 7.375, 11.935], [0.845, 5.372, 11.778], [4.053, 10.207, 8.571], [3.452, 9.07, 7.568], [10.32, 10.194, 5.936], [0.429, 7.787, 7.219], [9.6, 4.135, 7.434], [4.635, 2.792, 14.421], [4.577, 0.343, 9.965], [0.727, 4.237, 5.478], [3.231, 5.274, 14.912], [2.944, 5.192, 13.348], [0.21, 0.361, 11.843], [1.226, 7.245, 8.567], [0.24, 4.218, 8.552], [0.778, 2.863, 12.414], [5.361, 7.169, 7.05], [0.87, 9.965, 8.39], [9.397, 2.346, 5.445], [9.713, 8.101, 10.674], [8.897, 0.135, 9.619], [4.699, 8.564, 6.664], [4.071, 9.92, 11.208], [9.644, 3.925, 5.847], [10.428, 0.563, 9.066], [0.574, 1.11, 10.427], [7.594, 2.46, 9.028], [4.219, 6.012, 6.983], [7.773, 5.666, 8.078], [6.551, 6.678, 6.058], [7.936, 1.226, 12.903], [5.692, 3.85, 10.724], [10.175, 3.783, 10.016], [0.819, 9.331, 6.89], [6.489, 8.159, 11.752], [2.749, 7.837, 8.406], [1.814, 3.294, 6.325], [8.548, 7.947, 9.468], [9.401, 0.556, 12.706], [4.039, 3.953, 15.456], [4.773, 9.779, 16.617], [2.483, 5.501, 11.838], [6.019, 4.172, 6.713], [0.948, 5.666, 8.664], [7.575, 1.108, 9.856], [6.21, 0.249, 9.867], [9.992, 1.498, 7.812], [0.138, 9.281, 11.466], [1.41, 1.772, 5.914], [4.256, 3.487, 10.158], [2.364, 9.515, 6.44], [7.235, 5.285, 6.568], [2.836, 7.012, 11.438], [4.04, 1.856, 10.159], [0.554, 7.668, 9.934], [10.432, 4.052, 11.676], [7.462, 6.935, 12.021], [4.112, 3.984, 8.631], [5.928, 7.349, 8.578], [10.37, 1.303, 6.231], [7.302, 6.018, 10.589], [3.448, 8.815, 13.61], [1.483, 3.366, 7.923], [7.661, 1.799, 11.389], [3.27, 2.33, 13.554], [8.896, 4.205, 12.146], [3.071, 4.29, 10.926], [8.346, 4.826, 5.452], [8.199, 8.838, 18.506], [3.204, 5.365, 21.485], [10.202, 0.114, 21.482], [-0.124, 1.463, 17.425], [6.702, 7.892, 21.295], [2.846, 9.765, 18.788], [4.312, 6.465, 15.235], [1.619, 5.589, 17.731], [8.657, 3.886, 19.137], [1.451, 1.482, 19.634], [8.473, 0.277, 15.91], [10.204, 3.891, 22.87], [1.133, 3.894, 18.644], [8.452, 2.598, 23.242], [5.186, 9.135, 19.361], [1.453, 1.228, 21.764], [1.878, 5.428, 15.757], [4.952, 7.85, 23.25], [3.204, 3.89, 22.867], [6.629, 0.709, 17.87], [4.955, 1.227, 21.764], [6.858, 5.098, 15.854], [4.929, 1.884, 19.585], [0.872, 1.942, 14.852], [3.202, 2.639, 21.281], [6.636, 7.704, 19.125], [5.831, 8.715, 14.708], [1.457, 5.038, 23.301], [3.203, 0.112, 21.479], [8.453, 6.483, 21.782], [1.452, 2.597, 23.235], [8.22, 2.317, 14.039], [2.893, 2.882, 19.14], [8.453, 10.294, 23.298], [10.204, 5.367, 21.489], [7.002, 2.6, 19.029], [10.202, 9.147, 22.877], [3.398, 7.93, 19.239], [1.478, 6.907, 19.484], [4.953, 2.596, 23.236], [10.196, 2.643, 21.283], [9.501, 2.185, 15.68], [4.954, 5.036, 23.3], [9.958, 7.683, 19.067], [10.194, 7.894, 21.296], [8.45, 7.851, 23.257], [5.178, 1.54, 15.243], [6.702, 2.64, 21.282], [9.316, 4.186, 15.59], [8.452, 1.23, 21.767], [4.675, 0.279, 18.321], [4.955, 6.479, 21.778], [6.704, 3.89, 22.87], [10.072, 6.216, 17.667], [0.044, 9.481, 18.291], [3.128, 7.247, 17.373], [3.641, 8.509, 15.656], [3.203, 9.146, 22.874], [6.705, 5.366, 21.487], [1.454, 10.293, 23.295], [8.743, 0.163, 17.922], [4.952, 10.292, 23.296], [1.45, 7.851, 23.249], [8.455, 5.038, 23.302], [8.334, 4.716, 17.338], [1.538, 0.232, 17.59], [6.703, 9.145, 22.876], [3.44, 4.634, 18.216], [1.453, 6.48, 21.778], [6.704, 0.112, 21.482], [3.201, 7.89, 21.293], [8.332, 6.641, 19.684], [4.925, 6.585, 19.627], [3.147, 1.59, 17.622], [10.229, 2.668, 19.309], [7.189, 6.198, 13.402], [5.807, 3.487, 13.575], [1.571, 0.471, 12.727], [6.772, 0.239, 13.346], [6.339, 4.306, 18.259], [8.562, 1.284, 19.612], [7.572, 3.817, 10.493], [6.353, 6.893, 15.165], [6.253, 7.105, 17.27], [5.41, 9.311, 12.865], [2.497, 8.858, 11.963], [6.418, 0.084, 15.583], [8.051, 2.647, 17.11], [5.083, 5.407, 17.284], [2.044, 9.604, 16.05], [7.558, 4.296, 14.143]]}, "run_times": ["melt and quench of 2 cells with the learned potential PET-MAD, 64 runs (163 atoms): 2,967 to 6,470 s each on 4 vCPUs (AMD EPYC, Intel Xeon).", "r²SCAN relaxation, 128 runs (163 atoms): 99 to 826 s each on 16 vCPUs (AMD EPYC, Intel Xeon).", "HSE06 single point, 4 runs (163 atoms): 669 to 952 s each on 16 vCPUs (Intel Xeon)."]}